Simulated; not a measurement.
{"conductor": "IrAl (CsCl type)", "space_group": "Pm-3m (221)", "shape": "a free-standing (111) film with both faces ending in Al", "atoms_in_the_bare_cut's_repeat": "Al7Ir6", "nominal_thickness_nm_at_r²SCAN's_lattice": 1.12, "series": ["The (111) films of IrAl (CsCl type) with both faces ending in Al", "Conductors' bare films of about 1.15 nm in thickness"], "about": "The ballistic conductance counts the channels that are open along the current, with the atoms at rest. It's the most that this perfect periodic structure could pass, with ideal contacts, and isn't a resistivity: a real line conducts far less once it's longer than a mean free path, and roughness can scatter its surface's states most.", "method": "Plane-wave PAW DFT in VASP, in r²SCAN, PBEsol, RPBE and PBEsol+SOC, at 450 eV, with the datasets Al and Ir, about 15 Å of vacuum and no dipole correction. The structure is r²SCAN's, and in PBEsol and RPBE it's scaled evenly to that method's own bulk volume, without being relaxed again. PBEsol+SOC adds spin–orbit coupling to PBEsol's converged potential, without further self-consistency. The self-consistent run, which gives the work function, has a Gaussian smearing of 0.06 eV, and k-points that span 60 Å or more. In its fixed potential we took the bands and their slopes at 544 k-points in r²SCAN, on a mesh that is 3 times as fine near the Fermi level. Our own script then continued each level linearly across its cell of that mesh, found the chemical potential at 300 K, and averaged the number of open channels over the electrons' energies. The bulk's values are calculated likewise, along the same direction. The nominal thickness is that of a layer that holds the conductor's atoms at the bulk's mean volume for an atom. The excess energy is at 0 K, over as much of the bulk crystal as its atoms make, with the rest as Al metal. That is a lower bound, as the conductor may form a richer compound before it can stand beside that element. 1 fΩ m² is 10⁻¹⁵ Ω m², and one quantum is 77.5 µS.", "structure_found_by": "It's a flat cut through the crystal. It keeps r²SCAN's bulk lattice along its plane, in the shortest repeat. PBEsol relaxed all its atoms, both as cut and from a shaken start with no symmetry. The shaken one ended no lower, to within 6 meV, so r²SCAN then relaxed the other. Longer repeats and other packings weren't searched, so it needn't be the lowest form, and a real film might reconstruct or break up. r²SCAN's relaxation has 0.1 eV of smearing, and k-points that span 40 Å or more. With those it also tried a start with parallel moments and one with mixed signs. No moment of 0.1 μB stayed that lowers the cell by 3 meV, so the final runs start with no spin.", "tests": "Our sums gave free electrons' exact conductance within 1% in one, two and three dimensions, but they can miscount at a node or a small gap, usually upwards, unless the mesh there is very fine. Several metals' bulk conductances are within about 1% of those that a second code, our DFT code, gave by another method, and CoSi's and CuAl2's within 3%. A finer mesh moved most tested bulks' by at most about 1%. In seven films, of Cu, Ru, Mo, NiAl, MoP, CoSi and NbAs, a cutoff of 600 eV, 5 Å more vacuum, denser k-points or a finer mesh for the bands moved r²SCAN's conductance by at most 1.1%, its excess energy by 0.4% and its work function by 0.03 eV (0.7%). ", "lab_check": "The conductance hasn't been checked against measurements. The work functions missed our check, on 24 clean faces of ten elements, in films of 1.5 nm or more, against Derry, Kern and Worth's recommended values (as arXiv:1902.07811 quotes them). On average r²SCAN's were 0.28 eV (5.9%) off, PBEsol's 0.20 eV (4.2%) and RPBE's 0.41 eV (8.7%), mostly too low, where our mark was 5%. Their changes between faces were 38 to 43% off, against a mark of 35%, though about 89% had the right sign.", "results": {"r²SCAN": {"ballistic_conductance_along": {"[10-1]": {"in_quanta_of_2e2_over_h_per_nm_of_width": 8.08, "per_area_of_the_cross_section_per_fOhm_m2": 0.557, "the_bulk's_per_fOhm_m2": 0.306, "over_the_bulk's": 1.82, "quanta_with_the_chemical_potential_shifted_by_eV": {"-0.2": 9.87, "-0.1": 9.25, "+0.1": 7.39, "+0.2": 7.15}, "conductivity_over_the_bulk's_if_all_states_had_one_lifetime": 1.4}, "[1-21]": {"in_quanta_of_2e2_over_h_per_nm_of_width": 8.05, "per_area_of_the_cross_section_per_fOhm_m2": 0.555, "the_bulk's_per_fOhm_m2": 0.309, "over_the_bulk's": 1.8, "quanta_with_the_chemical_potential_shifted_by_eV": {"-0.2": 9.76, "-0.1": 9.14, "+0.1": 7.41, "+0.2": 7.22}, "conductivity_over_the_bulk's_if_all_states_had_one_lifetime": 1.4}}, "density_of_states_at_the_chemical_potential_per_eV_and_atom_of_the_conductor": 0.276, "the_bulk's_density_of_states": 0.181, "work_function_eV": 4.8, "excess_energy_eV_per_atom": 0.222, "excess_energy_per_nominal_surface_J_m2": 1.49}, "PBEsol": {"lengths_scaled_by": 0.9989, "ballistic_conductance_along": {"[10-1]": {"in_quanta_of_2e2_over_h_per_nm_of_width": 7.94, "per_area_of_the_cross_section_per_fOhm_m2": 0.548, "the_bulk's_per_fOhm_m2": 0.321, "over_the_bulk's": 1.71, "quanta_with_the_chemical_potential_shifted_by_eV": {"-0.2": 9.81, "-0.1": 9.15, "+0.1": 7.63, "+0.2": 6.8}, "conductivity_over_the_bulk's_if_all_states_had_one_lifetime": 1.3}, "[1-21]": {"in_quanta_of_2e2_over_h_per_nm_of_width": 7.88, "per_area_of_the_cross_section_per_fOhm_m2": 0.544, "the_bulk's_per_fOhm_m2": 0.326, "over_the_bulk's": 1.67, "quanta_with_the_chemical_potential_shifted_by_eV": {"-0.2": 9.73, "-0.1": 9.02, "+0.1": 7.64, "+0.2": 6.92}, "conductivity_over_the_bulk's_if_all_states_had_one_lifetime": 1.3}}, "density_of_states_at_the_chemical_potential_per_eV_and_atom_of_the_conductor": 0.288, "the_bulk's_density_of_states": 0.194, "work_function_eV": 4.73, "excess_energy_eV_per_atom": 0.23, "excess_energy_per_nominal_surface_J_m2": 1.55}, "RPBE": {"lengths_scaled_by": 1.0122, "ballistic_conductance_along": {"[10-1]": {"in_quanta_of_2e2_over_h_per_nm_of_width": 7.86, "per_area_of_the_cross_section_per_fOhm_m2": 0.535, "the_bulk's_per_fOhm_m2": 0.321, "over_the_bulk's": 1.67, "quanta_with_the_chemical_potential_shifted_by_eV": {"-0.2": 9.72, "-0.1": 9.05, "+0.1": 7.61, "+0.2": 6.42}, "conductivity_over_the_bulk's_if_all_states_had_one_lifetime": 1.25}, "[1-21]": {"in_quanta_of_2e2_over_h_per_nm_of_width": 7.77, "per_area_of_the_cross_section_per_fOhm_m2": 0.529, "the_bulk's_per_fOhm_m2": 0.326, "over_the_bulk's": 1.62, "quanta_with_the_chemical_potential_shifted_by_eV": {"-0.2": 9.66, "-0.1": 8.89, "+0.1": 7.61, "+0.2": 6.54}, "conductivity_over_the_bulk's_if_all_states_had_one_lifetime": 1.25}}, "density_of_states_at_the_chemical_potential_per_eV_and_atom_of_the_conductor": 0.309, "the_bulk's_density_of_states": 0.21, "work_function_eV": 4.58, "excess_energy_eV_per_atom": 0.186, "excess_energy_per_nominal_surface_J_m2": 1.21}, "PBEsol+SOC": {"lengths_scaled_by": 0.9989, "ballistic_conductance_along": {"[10-1]": {"in_quanta_of_2e2_over_h_per_nm_of_width": 7.41, "per_area_of_the_cross_section_per_fOhm_m2": 0.512, "the_bulk's_per_fOhm_m2": 0.307, "over_the_bulk's": 1.67, "quanta_with_the_chemical_potential_shifted_by_eV": {"-0.2": 8.33, "-0.1": 7.82, "+0.1": 7.46, "+0.2": 6.0}, "conductivity_over_the_bulk's_if_all_states_had_one_lifetime": 1.26}, "[1-21]": {"in_quanta_of_2e2_over_h_per_nm_of_width": 7.42, "per_area_of_the_cross_section_per_fOhm_m2": 0.512, "the_bulk's_per_fOhm_m2": 0.311, "over_the_bulk's": 1.65, "quanta_with_the_chemical_potential_shifted_by_eV": {"-0.2": 8.42, "-0.1": 7.81, "+0.1": 7.53, "+0.2": 6.12}, "conductivity_over_the_bulk's_if_all_states_had_one_lifetime": 1.26}}, "density_of_states_at_the_chemical_potential_per_eV_and_atom_of_the_conductor": 0.367, "the_bulk's_density_of_states": 0.198}}, "agreement_on_the_conductance_per_area": {"[10-1]": {"range_across_methods_as_percent_of_their_mean": 8, "it_is": "above the bulk's in every method"}, "[1-21]": {"range_across_methods_as_percent_of_their_mean": 8, "it_is": "above the bulk's in every method"}}, "inside_the_film": {"about": "In r²SCAN. The shares of the conductance along [10-1] weigh each state by its projections on the atoms' spheres, which favour d orbitals.", "layers": 13, "spacings_of_the_top_layers_in_the_bulk_and_here_A": [[0.864, 0.864], [0.864, 0.631], [0.864, 1.097]], "percent_of_the_conductance_by_layer_from_the_top": [["Al", 3.2], ["Ir", 19.8], ["Al", 1.6], ["Ir", 12.3], ["Al", 0.7], ["Ir", 11.9], ["Al", 1.0], ["Ir", 11.9], ["Al", 0.7], ["Ir", 12.3], ["Al", 1.6], ["Ir", 19.8], ["Al", 3.2]]}, "structure_in_r²SCAN": {"repeat_A": [[4.2342, 0.0, 0.0], [2.1171, 3.6669, 0.0]], "currents'_directions": {"[10-1]": [1.0, 0.0, 0.0], "[1-21]": [0.0, -1.0, 0.0]}, "atoms_A": [["Al", 0.0, 0.0, 7.593], ["Ir", 2.117, 1.222, 8.457], ["Al", 4.234, 2.445, 9.088], ["Ir", 0.0, 0.0, 10.185], ["Al", 2.117, 1.222, 10.964], ["Ir", 4.234, 2.445, 11.844], ["Al", 0.0, 0.0, 12.7], ["Ir", 2.117, 1.222, 13.556], ["Al", 4.234, 2.445, 14.436], ["Ir", 0.0, 0.0, 15.215], ["Al", 2.117, 1.222, 16.312], ["Ir", 4.234, 2.445, 16.943], ["Al", 0.0, 0.0, 17.807]]}, "run_times": ["r²SCAN relaxation of a bulk crystal, in VASP, 4 runs (1 to 2 atoms): 12 to 30 s each on 16 vCPUs (AMD EPYC, Intel Xeon).", "r²SCAN bands of a bulk crystal, in VASP (2 atoms): 259 s on 16 vCPUs (AMD EPYC).", "PBEsol relaxation of a bulk crystal, in VASP, 4 runs (1 to 2 atoms): 6 to 9 s each on 16 vCPUs (AMD EPYC, Intel Xeon).", "PBEsol bands of a bulk crystal, in VASP (2 atoms): 107 s on 16 vCPUs (AMD EPYC).", "RPBE relaxation of a bulk crystal, in VASP, 4 runs (1 to 2 atoms): 5 to 11 s each on 16 vCPUs (AMD EPYC, Intel Xeon).", "RPBE bands of a bulk crystal, in VASP (2 atoms): 81 s on 16 vCPUs (AMD EPYC).", "PBEsol bands with spin–orbit coupling of a bulk crystal, in VASP (2 atoms): 202 s on 16 vCPUs (Intel Xeon).", "PBEsol relaxation of a film, in VASP, 2 runs (13 atoms): 98 to 490 s each on 16 vCPUs (AMD EPYC, Intel Xeon).", "r²SCAN relaxation of a film, in VASP (13 atoms): 322 s on 16 vCPUs (AMD EPYC).", "r²SCAN single point of a film, in VASP, 2 runs (13 atoms): 440 to 472 s each on 16 vCPUs (AMD EPYC, Intel Xeon).", "r²SCAN bands of a film, in VASP (13 atoms): 3,239 s on 16 vCPUs (AMD EPYC).", "r²SCAN single point of a bulk crystal, in VASP, 2 runs (1 to 2 atoms): 20 to 76 s each on 16 vCPUs (AMD EPYC, Intel Xeon).", "PBEsol bands of a film, in VASP (13 atoms): 2,531 s on 16 vCPUs (AMD EPYC).", "PBEsol single point of a bulk crystal, in VASP, 2 runs (1 to 2 atoms): 5 to 42 s each on 16 vCPUs (AMD EPYC).", "RPBE bands of a film, in VASP (13 atoms): 1,458 s on 16 vCPUs (Intel Xeon).", "RPBE single point of a bulk crystal, in VASP, 2 runs (1 to 2 atoms): 23 to 37 s each on 16 vCPUs (AMD EPYC).", "PBEsol bands with spin–orbit coupling of a film, in VASP (13 atoms): 8,164 s on 16 vCPUs (Intel Xeon)."]}